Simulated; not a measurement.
{"formula": "Cu3SbSe3", "space_group": "Pnma", "property": "lattice thermal conductivity", "of": {"temperature_K": 300}, "method": {"name": "the phonons' Boltzmann equation with three-phonon, four-phonon and isotope scattering, and wave-like tunnelling between branches, on forces from r²SCAN", "program": "The DFT code, phono3py 4.13 and FourPhonon 1.3, with our own scripts for the force constants", "known_error": "In our tests near 300 K, some in PBEsol, crystals that were too anharmonic for this method or had imaginary modes came out at 0.3 to 4 times the measured value."}, "notes": ["An element's sites are numbered in the order in which the structure lists them.", "Wavevectors q are in the reciprocal axes of the conventional cell.", "The values leave out spin–orbit coupling.", "The remaining notes are on the crystal's structure and ground state.", "r²SCAN puts Cu's and Ag's filled d levels too high, so such a compound's gap is typically 0.6 to 1.1 eV too narrow, and can close."], "caution": "Some of these results are doubtful; see the notes after them.", "values": {"conductivity_W_per_m_K": null}, "structure": {"cell": {"a": 8.017, "b": 10.604, "c": 6.829}, "sites": [["Cu", "4c", 0.209, 0.25, 0.0532], ["Cu", "8d", 0.1034, 0.0508, 0.2269], ["Sb", "4c", 0.2472, 0.25, 0.6165], ["Se", "4c", 0.0089, 0.25, 0.3555], ["Se", "8d", 0.1576, 0.0598, 0.8449]], "relaxed_in": "r²SCAN", "starting_structure": "a measured one from the Crystallography Open Database"}, "measured": ["The measured thermal conductivity of the lattice is 0.49 W/(m K), at 300 K (quoted by Skoug, thesis, 2011).", "Defects scatter too, so a real sample's value tends to lie below a perfect crystal's."], "ground_state": {"method": "r²SCAN", "program": "dft", "energy_above_hull_meV_per_atom": 31, "magnetic_order": "none"}, "notes_on_the_results": {"notes": ["The conductivity isn't settled, since at 300 K the calculated widths of its phonons are on average 17.8% of their frequencies, counting none as over 100%, and we trust this perturbation theory only up to 8%. Without four-phonon scattering, whose calculated rates are unsure once they are so high, the mean width would be 11.3%. The fitted force constants give no imaginary phonon.", "The solution itself came to 0.40 W/(m K), as a mean over directions. That and the figures below may be far off, and count as no values. In our tests, crystals that were too anharmonic mostly came out at 0.4 to 0.9 times their measured conductivities, but CuI at 4 times. The force constants were fitted to the forces in 50 randomly displaced supercells, with Born charges found by perturbation theory with r²SCAN.", "By direction, the solution came to 0.42 W/(m K) along a, 0.48 along b and 0.30 along c.", "The heat capacity is 1.93 MJ/(m³ K). In displacements as large as classical thermal motion's, the cubic forces are 27% of the harmonic ones. The strongest bonds set that figure, which says little of a loosely held atom. Over all the modes, most of which carry little heat, the phonons' widths are on average 17.8% of their frequencies, and would be 11.3% without four-phonon scattering. Four-phonon collisions make 32% of the scattering of those that carry the heat.", "Half of the heat is carried by phonons below 20 cm⁻¹, and nine tenths below 83, in a spectrum that reaches 223. Half is carried by free paths of over 11 nm, in modes that hold 0.23% of the heat capacity. Half is carried by phonons that are faster than 1.6 km/s, and half by those that live longer than 5.7 ps. These medians follow whichever modes still carry the heat, so more scattering can raise them.", "By frequency, in steps of 20 cm⁻¹ from zero, the shares of the heat are 43, 34, 6, 5, 3 and 3%, with 5% above 120. By branch, counted from the lowest at each wavevector, the first 6 carry 27, 41, 9, 0, 1 and 0%, and the other 78 together 22%.", "These are the 8 modes with the largest shares of the heat on this mesh of 175 wavevectors, each with its number of equivalent wavevectors, its frequency, speed and lifetime, and their joint share: branch 2 at q = (0, 1/5, 1/7), ×4, 17 cm⁻¹, 1.7 km/s, 16 ps, 5.8%; branch 2 at q = (1/5, 1/5, 0), ×4, 20 cm⁻¹, 1.7 km/s, 12 ps, 5.6%; branch 2 at q = (1/5, 0, 1/7), ×4, 20 cm⁻¹, 1.7 km/s, 12 ps, 5.1%; branch 1 at q = (0, 1/5, 0), ×2, 12 cm⁻¹, 1.9 km/s, 20 ps, 4.9%; branch 2 at q = (0, 1/5, 0), ×2, 12 cm⁻¹, 1.9 km/s, 19 ps, 4.7%; branch 1 at q = (0, 0, 1/7), ×2, 12 cm⁻¹, 1.6 km/s, 21 ps, 4.6%; branch 1 at q = (1/5, 1/5, 0), ×4, 18 cm⁻¹, 1.6 km/s, 10 ps, 4.2%; branch 2 at q = (1/5, 1/5, 1/7), ×8, 23 cm⁻¹, 1.6 km/s, 6.0 ps, 4.2%. The modes nearest Γ also stand for the longer waves that the mesh misses, so their shares, and those of the lowest frequencies, depend on the mesh. The four-phonon rates are sampled at random, so the lifetime and share of a mode that is scattered mostly that way can be far off.", "It would be 26% higher without four-phonon scattering, the same with one isotope of each element, and the same by relaxation times, which treat every collision as resisting the flow. Tunnelling between modes gives 56% of it, or 0.22 W/(m K), which is left out of the shares of the heat above. Our own correction for the longest sound waves, which phono3py's mesh samples poorly, gives 10% of the conductivity. In grains of 100 nm, whose walls scatter every phonon, it is 0.37 W/(m K), or 92% as much. That includes 0.22 W/(m K) of tunnelling, which was calculated again with the walls' scattering added to the modes' widths. Of the heat in those grains, tunnelling aside, half is carried below 23 cm⁻¹ and nine tenths below 95, and the lowest three branches carry 72%. With tunnelling, the conductivity within such a grain is 0.40 W/(m K) along a, 0.45 along b and 0.27 along c. Tunnelling isn't calculated again for the mean values without four-phonon scattering and with one isotope of each element, but is held at 0.22 W/(m K).", "By the fitted force constants, the lowest optical mode at Γ is 34 cm⁻¹, with 73% of its kinetic energy on Cu (39% on Cu2 and 34% on Cu1), 14% on Se (11% on Se1) and 13% on Sb; and the lowest mode of the waves that double the cell, at q = (0, 1/2, 0), is 28 cm⁻¹, moving the atoms mostly along a, with 41% of its kinetic energy on Cu (25% on Cu2 and 16% on Cu1), 39% on Se (23% on Se2 and 15% on Se1) and 21% on Sb. Under 40 cm⁻¹ the fit can be off by tens of cm⁻¹, and can hide a weak instability. A mode can be low because its atoms are heavy, so these shares needn't show which atom is held most loosely.", "At 300 K its phonons are strongly damped. Heat then also shifts their frequencies, which is left out, and can change the value by a third or more.", "A separate calculation of its harmonic spectrum, by frozen waves, found no imaginary mode at its own wavevectors."]}, "run_times": {"this_property": ["Drawing of randomly displaced supercells: 2 s on 4 vCPUs (AMD EPYC).", "r²SCAN single point, 54 runs: from 20 s (84 atoms, 6 k-points) to 2.8 min (140 atoms, 6 k-points) on 16 vCPUs, summing to 57 min.", "r²SCAN DFPT permittivity and Born charges with their ground state (28 atoms, 54 k-points, further k-points of its own for the field's response): 4.5 min on 16 vCPUs (AMD EPYC).", "phono3py and FourPhonon, phonon Boltzmann transport with three-phonon scattering and randomly sampled four-phonon processes, after a fit of force constants to given forces (28 atoms, 175 three-phonon q-points): 7.5 min on 16 vCPUs (AMD EPYC).", "Together these used 18 vCPU-hours."]}}